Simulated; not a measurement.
{"formula": "EuSO4", "space_group": "Pnma", "property": "band gap and magnetic moments under pressure", "method": {"name": "r²SCAN, from cells of slightly less and more volume with the shape and atoms relaxed, at 0 K", "program": "dft", "known_error": "In our tests of r²SCAN on nine mostly stiff crystals without moments, the gap's dE/d ln V was on average 1.0 eV from the measured one and its dE/dP 7 meV per GPa, though a soft crystal's error per GPa can be many times that, and those tests say nothing of a magnet's slopes."}, "notes": ["The remaining notes are on the crystal's structure and ground state.", "r²SCAN can make the volume of a compound of divalent Eu 5% too small.", "Going by its formulas, the lowest mixture of competing phases holds more trivalent Eu than the crystal does. r²SCAN binds that ion too weakly, and so puts the crystal too low against that mixture, by up to about 100 meV per atom.", "r²SCAN puts europium's filled 4f states too high, so the real gap may be much wider than r²SCAN's.", "r²SCAN can choose the wrong magnetic order, or give one to a crystal that really has none."], "caution": "Some of these results are doubtful; see the notes after them.", "structure": {"cell": {"a": 8.35, "b": 5.353, "c": 6.881}, "sites": [["Eu", "4c", 0.184, 0.25, 0.1569], ["S", "4c", 0.0632, 0.25, 0.6842], ["O", "4c", 0.1961, 0.25, 0.5424], ["O", "4c", 0.406, 0.25, 0.9099], ["O", "8d", 0.0783, 0.0248, 0.8107]], "relaxed_in": "r²SCAN", "starting_structure": "a calculated one from the Materials Project"}, "values": {"gap_slope_with_pressure_meV_per_GPa": 14.3, "gap_slope_with_log_volume_eV": -1.0, "least_direct_gap_slope_with_log_volume_eV": -1.0, "log_moment_slope_with_log_volume": 0.0, "hydrostatic_bulk_modulus_GPa": 70.1}, "ground_state": {"method": "r²SCAN", "program": "dft", "energy_above_hull_meV_per_atom": 0, "band_gap_eV": 1.87, "magnetic_order": "ferromagnetic", "kind_of_order_is_decided_in_this_method": false}, "notes_on_the_results": {"notes": ["With 2% less and more volume (steps of 0.02 in ln V), and the shape and atoms relaxed, in the same magnetic order, the pressure changes by +1.48 and −1.33 GPa, which is a bulk modulus of 70.1 GPa. Each 1% of volume changes a by 0.25%, b by 0.44% and c by 0.31%.", "The r²SCAN gap changes by +19 meV when squeezed and by −21 meV when stretched, so dE/d ln V is −1.00 eV and dE/dP is 14.3 meV per GPa.", "The gap stays direct, so the least direct gap has nearly the same slope.", "The integral of the spin density's size, which is 1.18 μB per atom, changes by −0.01% when squeezed and by +0.01% when stretched, so d ln m/d ln V is 0.00. The net moment doesn't change.", "Its elastic constants didn't settle whether the structure is mechanically stable, and these results are for it with its symmetry kept.", "A slope of under 1 eV in the volume is within the method's error, so even its sign is unsure.", "The remaining notes are on the crystal's structure and ground state.", "The magnetic order is undecided, since the lowest states are too close to rank with confidence.", "The gap depends on the order: in r²SCAN and on the same k-points, another state, with a net moment of 3.5 μB per formula unit, has a gap that is 0.09 eV wider."]}, "run_times": {"this_property": ["r²SCAN relaxation in a fixed cell, 6 runs (24 atoms, 120 k-points, spin-polarised): from 23 s (2 steps) to 68 s (5 steps) on 16 vCPUs (AMD EPYC), summing to 4.5 min.", "r²SCAN single point with band energies, 3 runs (24 atoms, 120 k-points, bands at 48 k-points, spin-polarised): 36 to 42 s each on 16 vCPUs (AMD EPYC), summing to 1.9 min.", "Together these used 1.7 vCPU-hours."]}}